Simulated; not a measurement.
{"formula": "Lu2WO6", "space_group": "P2_12_12_1", "property": "point defect", "of": {"defect": "F on O's site", "site": ["O", "4a", 0.09, 0.8421, 0.032]}, "method": {"name": "HSE06 supercell at one k-point, with the atoms held where r²SCAN left them after a search in PBEsol, and corrected for its size", "program": "VASP 6.6.1, with our DFT code for the band gap and the permittivities, and pydefect 0.10.1 for the correction"}, "notes": ["Only the nearest neighbours are listed, so longer bonds may be left out.", "In such a compound of W, HSE06's gap may be too wide as well as too narrow, and the levels' depths err with it.", "The remaining notes are on the crystal's structure and ground state.", "In a wide-gap oxide of Ti, V, Nb, Ta, Mo or W, the gap in r²SCAN is typically 0 to 15% below the measured edge of absorption, by our tests.", "With spin–orbit coupling a gap in r²SCAN is usually too narrow, so it needn't be nearer the real one than the gap without."], "caution": "Some of these results are doubtful; see the notes after them.", "structure": {"cell": {"a": 5.135, "b": 8.94, "c": 9.753}, "sites": [["Lu", "4a", 0.0147, 0.1038, 0.4674], ["Lu", "4a", 0.04, 0.2194, 0.8736], ["W", "4a", 0.0376, 0.4948, 0.3448], ["O", "4a", 0.09, 0.8421, 0.032], ["O", "4a", 0.1778, 0.6381, 0.8182], ["O", "4a", 0.1776, 0.9543, 0.302], ["O", "4a", 0.1975, 0.6412, 0.2345], ["O", "4a", 0.2345, 0.1155, 0.0699], ["O", "4a", 0.2468, 0.5896, 0.4955]], "relaxed_in": "r²SCAN", "starting_structure": "a calculated one from the Alexandria database"}, "values": {"host_band_gap_eV": 4.97, "stable_charges": [1, 0], "transition_levels": [{"charges": "+1/0", "above_valence_band_eV": 3.91, "below_conduction_band_eV": 1.06}]}, "ground_state": {"method": "r²SCAN", "program": "our DFT code", "energy_above_hull_meV_per_atom": 25, "magnetic_order": "none"}, "notes_on_the_results": {"notes": ["Charges from +1 to −1 were calculated, in a supercell of 72 atoms whose images lie 10.3 Å apart. There, at one mean-value k-point, away from Γ, VASP relaxed twelve defect structures with PBEsol, and then, with r²SCAN, the best at each charge that the defect held. A relaxation stops, often at its first step in the second functional, once it is predicted to gain under 4 meV more in the first or 8 meV in the second, and that gain is counted. One that runs out of steps may have up to 50 meV left. The size correction (after Kumagai and Oba) uses a static permittivity of 17.1 to 19.3 by axis. Of three sites it is on the one that is lowest at a charge of +1, by 0.01 and 0.20 eV in PBEsol. Its other charges were started only there, and on another site its levels may differ. Of the six sites that O has, only three were calculated.", "VASP then ran HSE06 on two of the defect's structures and on the perfect cell, with the atoms held. Those are the states that were stable in r²SCAN or might become so, and the hybrid hasn't tested any other charge. The valence-band top is the perfect cell's highest level, moved by r²SCAN's step from its k-point to the true top, and the gap of 5.0 eV is HSE06's by our DFT code. These values leave out spin–orbit coupling, which narrows the ground state's gap by 0.15 eV.", "As the Fermi level rises through the gap, the defect's charge goes from +1 to 0. (+1/0) lies 3.91 eV above the valence-band top and 1.06 eV below the conduction-band bottom. No negative state was found to be stable in the gap.", "Counting from the valence-band top, the study from r²SCAN's energies, in the same gap, has (+1/0) at 4.03 eV.", "At a charge of +1, it has 1 W at 2.20 Å, 2 Lu at 2.23 to 2.27 Å and 2 O at 2.55 Å, where O had 1 W at 1.93 Å, 2 Lu at 2.19 Å and 2 O at 2.58 Å. At a charge of 0, with one unpaired electron and 82% of the atoms' spin on one W, it has 2 Lu at 2.20 to 2.23 Å, 1 W at 2.22 Å and 3 O at 2.58 to 2.65 Å, where O had 1 W at 1.93 Å, 2 Lu at 2.19 Å and 3 O at 2.58 to 2.81 Å.", "At a charge of −1 the extra electrons spread widely from each of the search's usual starting structures that settled in PBEsol, whose conduction band lies too low. So four distorted starting structures were relaxed again at a k-point where that band lies 0.05 eV higher. None gave a settled structure with those electrons localised in the gap. A DX centre isn't ruled out.", "The remaining notes are on the crystal's structure and ground state.", "The crystal lies 25 meV per atom above another structure of this formula, a measured one (COD 7712111) in space group P2/c.", "The ground state's band edges weren't searched for again with spin–orbit coupling, so its gap with that may be too wide."], "on_the_method": {"known_error": "Twenty donors' levels were 0.13 eV from measured ones on average, but the eight deeper than 0.1 eV were 0.3 off and the worst 1.2."}}, "run_times": {"this_property": ["Our DFT code, r²SCAN single point (36 atoms, 24 k-points): 34 s on 4 vCPUs (AMD EPYC).", "Our DFT code, HSE06 single point with band energies (36 atoms, 18 k-points, bands at 3 k-points): 5.7 min on 16 vCPUs (AMD EPYC).", "Our DFT code, r²SCAN single point with band energies (36 atoms, 54 k-points, bands at 4 k-points): 16 s on 16 vCPUs (AMD EPYC).", "Our DFT code, r²SCAN DFPT Γ-point phonons, permittivity and Born charges with their ground state (36 atoms, 24 k-points, further k-points of its own for the field's response): 3.0 min on 16 vCPUs (AMD EPYC).", "pydefect, finite-size charge corrections, 13 runs: 2 to 3 s each on 4 vCPUs (AMD EPYC), summing to 31 s.", "Its runs, timed or not, include those on the perfect crystal, and the semilocal search for the defect's structures."]}}